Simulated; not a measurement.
{"formula": "RhBi4", "space_group": "P4/nbm", "property": "Bader charges", "method": {"name": "r²SCAN+rVV10, with Bader's analysis of the density", "program": "our DFT code", "known_error": "In our tests on over 100 crystals, our DFT code's and VASP's mean charges of an element differed by 0.01 e in the median, and by about 0.3 e at most, in perchlorates, where our DFT code's match a calculation with all the electrons."}, "notes": ["A Bader charge is not an oxidation state: in a salt it's usually smaller, and in an alloy it also counts how the atoms share the space.", "Our own script averages the atoms' charges, and gives any maximum of the density on a bond between two like atoms of a non-metal or metalloid to those atoms.", "Electrons between the atoms, as in an electride, count as an atom's unless the density has a maximum there.", "The values leave out spin–orbit coupling."], "values": {"mean_charges_e": {"Rh": -0.63, "Bi": 0.16}, "mean_basin_volumes_Å3": {"Rh": 20.2, "Bi": 28.6}}, "structure": {"origin_choice": 2, "cell": {"a": 6.63, "c": 6.127}, "sites": [["Rh", "2a", 0.25, 0.25, 0], ["Bi", "8m", 0.0734, 0.9266, 0.2484]], "relaxed_in": "r²SCAN+rVV10", "starting_structure": "a calculated one from the Alexandria database"}, "ground_state": {"method": "r²SCAN+rVV10", "program": "our DFT code", "energy_above_hull_meV_per_atom": 57, "magnetic_order": "none"}, "notes_on_the_results": {"notes": ["The remaining notes are on the crystal's structure and ground state.", "Another structure of this formula, one from the Materials Project in space group Ia-3d, lies 52 meV per atom below the crystal.", "Spin–orbit coupling takes the ground state's density of states at the Fermi level from 0.55 to 0.41 per eV per atom."]}, "run_times": {"this_property": ["Our DFT code, r²SCAN+rVV10 single point with Bader charges (10 atoms, 320 k-points): 24 s on 4 vCPUs (AMD EPYC)."]}}